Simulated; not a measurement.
{"formula": "Ra2SrIrO6", "space_group": "Fm-3m", "property": "refractive index and optical absorption", "method": {"name": "r²SCAN by independent particles, moved to HSE06's gap, without excitons, local fields, phonons or spin–orbit coupling", "program": "dft", "known_error": "We have no test on magnets, and in our tests on 54 other crystals with direct gaps over 1.2 eV, it missed the refractive index measured below the gap by 3% on average."}, "notes": ["Spin–orbit coupling, which is left out, may change the gap and this spectrum.", "The onsets share the error of HSE06's gap. In our one test on a magnet of a 4d or 5d metal HSE06's gap was about 2 eV wider than the measured one, and in 44 magnetic insulators of 3d metals it missed by 0.7 eV on average.", "The remaining notes are on the crystal's structure and ground state.", "Nearly all the compounds of Ra from which the hull is built are copies of like elements' compounds, so a missing competing phase is likelier than usual.", "The magnetic orders were compared without spin–orbit coupling, which is strong on Ir, and can change which is lowest.", "r²SCAN can choose the wrong magnetic order, or give one to a crystal that really has none."], "caution": "Some of these results are doubtful; see the notes after them.", "structure": {"cell": {"a": 8.653}, "sites": [["Ra", "8c", 0.25, 0.25, 0.25], ["Sr", "4a", 0, 0, 0], ["Ir", "4b", 0.5, 0.5, 0.5], ["O", "24e", 0.2768, 0, 0]], "relaxed_in": "r²SCAN", "starting_structure": "a guess, made by putting other elements into another crystal's structure, with its cell estimated from like compounds, by learned potentials and a fit to DFT's volumes"}, "values": {"refractive_index_at_long_wavelengths": 2.31, "electronic_permittivity": 5.33, "refractive_index_at_589_nm": 2.72, "abbe_number": null, "onset_of_direct_absorption_at_1_per_μm_eV": 2.16, "onset_above_band_gap_eV": 0.33, "onset_of_direct_absorption_at_10_per_μm_eV": 2.35, "direct_absorption_at_589_nm_per_μm": 0.61, "efficiency_of_an_ideal_solar_cell_0.5_μm_thick_by_direct_absorption_percent": 17.8}, "ground_state": {"method": "r²SCAN", "program": "dft", "energy_above_hull_meV_per_atom": 0, "magnetic_order": "antiferromagnetic"}, "notes_on_the_results": {"notes": ["Every transition is moved up by 1.15 eV, which makes the least direct gap 1.90 eV, as in HSE06. The band gap in HSE06 is 1.84 eV, and without phonons nothing is absorbed between the two.", "The transition across r²SCAN's least direct gap is weak: its Kane energy 2|p|²/m is 0.04 eV, as a mean over polarisations. That is summed over the 2 transitions within about 0.03 eV of the lowest. The first transition at that point whose mean Kane energy is 1 eV or more lies 1.70 eV higher.", "Some polarisation reaches 1 per μm at 2.12 eV, and at 2.23 eV all of them do, a spread of 0.10 eV. In between, the strongest absorption falls back to 1.3 per μm, at 2.22 eV.", "Up to 9 eV, the mean ε₂, smoothed by 0.1 eV, has peaks of 6.1 at 2.5 eV, 8.0 at 3.9 eV, 0.90 at 5.2 eV and 5.4 at 7.3 eV.", "Light of 589 nm lies above the direct gap, so the index there is the real part of a complex one, which we haven't tested and which can change fast with the wavelength. The mean index doesn't rise from 656 nm to 486, where it is 2.58 and 2.24, so it has no Abbe number.", "Sunlight (AM1.5G) offers 18.7 mA/cm² above the band gap of 1.84 eV, of which a film 500 nm thick on a mirror, with no reflection at its front, absorbs 12.7 by direct transitions. With only the radiative loss of a perfect absorber with that gap, a film's efficiency would be 17.8%. That is as uncertain as the absorption near the edge.", "The shift exceeds the gap that it corrects, so the strength of the absorption near the edge is uncertain. Where that absorption is strong, the index is uncertain too, even at long wavelengths. In a magnet one shift for all transitions is crude, and those within an ion's own shell, which colour many such crystals, are missing. Its magnetic order, with its orbitals, has less symmetry than the given structure, and so adds to any difference between polarisations. Domains, or warmth, would average that part out. If p, d or f levels of Ir form a band edge, spin–orbit coupling mixes them, which can brighten a weak or forbidden transition, though not one that parity forbids, and can shrink the spread between polarisations.", "The order of its spins splits polarisations that the given structure makes alike, so the spread of the onsets is unsure, and the birefringence may owe something to that order.", "The remaining notes are on the crystal's structure and ground state.", "Without a U, the gap in r²SCAN of a compound with moments on an open d shell can be several times too narrow."]}, "run_times": {"this_property": ["HSE06 single point with band energies (20 atoms, 18 k-points, bands at 4 k-points, spin-polarised): 17 s on 32 vCPUs (AMD EPYC).", "r²SCAN single point with independent-particle optics (20 atoms, 108 k-points, 107 empty bands, k·p interpolation between the k-points, spin-polarised): 12 min on 4 vCPUs (AMD EPYC).", "r²SCAN single point with independent-particle optics (20 atoms, 108 k-points, 1 k-point for the optics, 67 empty bands, spin-polarised): 35 s on 16 vCPUs (Intel Xeon).", "Together these used 65 vCPU-minutes."]}}